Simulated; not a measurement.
{"formula": "CsKMnCl4", "space_group": "P2_1/m", "property": "altermagnetism and spin splitting", "method": {"name": "r²SCAN+U+rVV10 (U = 1.7 eV on Mn)", "program": "dft", "known_error": "Its classing of a given order agreed with a second analysis for all 137 antiferromagnets in our tests, so it is as sure as the calculated order and structure."}, "notes": ["These values belong to the calculated collinear order, which may well not be the real one, and another order would have others.", "The remaining notes are on the crystal's structure and ground state.", "In our tests on five chlorides and bromides, the gap in r²SCAN with a U was up to 1.5 eV too narrow.", "r²SCAN+U+rVV10 can choose the wrong magnetic order, or give one to a crystal that really has none."], "caution": "The crystal's structure or ground state is in some doubt; see the notes after the results.", "structure": {"cell": {"a": 6.453, "b": 7.185, "c": 10.01, "beta": 113.35}, "sites": [["Cs", "2e", 0.1567, 0.25, 0.4061], ["K", "2e", 0.3124, 0.25, 0.9737], ["Mn", "2e", 0.6769, 0.25, 0.7873], ["Cl", "2e", 0.9046, 0.25, 0.6562], ["Cl", "2e", 0.877, 0.25, 0.0427], ["Cl", "4f", 0.5594, 0.4884, 0.2624]], "relaxed_in": "r²SCAN+U+rVV10 (U = 1.7 eV on Mn)", "starting_structure": "a calculated one from the Alexandria database"}, "values": {"is_altermagnet": false, "largest_spin_moment_within_a_sphere_μB": 4.27}, "ground_state": {"method": "r²SCAN+U+rVV10", "program": "dft", "energy_above_hull_meV_per_atom": 53, "magnetic_order": "antiferromagnetic"}, "notes_on_the_results": {"notes": ["In the calculated order, spins are opposed in all of the Mn–Mn pairs at 5.86 Å and in all at 6.39 Å. The real crystal's pattern can be another.", "It isn't an altermagnet, since an inversion takes one spin's atoms to the other's, which makes the two spins' bands the same at every k-point. None of the orders that were searched is one.", "The remaining notes are on the crystal's structure and ground state.", "The crystal's relaxation moved far from the starting structure."]}}